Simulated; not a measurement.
{"formula": "ScMnFeSi2", "space_group": "I-4m2", "property": "magnetic moments under pressure", "method": {"name": "r²SCAN, from cells of slightly less and more volume with the shape and atoms relaxed, at 0 K", "program": "dft", "known_error": "In our tests of r²SCAN on three strongly magnetic metals, the net moment's fall with pressure was within 12% of the measured one in two of them, but three times too small in YFe₂, and in 29 crystals whose d ln m/d ln V was 1 or more, another meta-GGA found no magnetic order in half, and typically differed by a factor of two in the rest."}, "notes": ["The remaining notes are on the crystal's structure and ground state.", "r²SCAN puts the magnetic metals Cr, Fe and Co too low in energy beside many of their compounds, so one that has been made can seem unstable, most of all where that element is among its competing phases.", "r²SCAN can give a metal moments that are too large, or that the real one lacks, and can choose the wrong order."], "values": {"log_moment_slope_with_log_volume": 1.51, "hydrostatic_bulk_modulus_GPa": 134}, "structure": {"cell": {"a": 3.71, "c": 10.416}, "sites": [["Sc", "2a", 0, 0, 0], ["Mn", "2c", 0, 0.5, 0.25], ["Fe", "2d", 0, 0.5, 0.75], ["Si", "4e", 0, 0, 0.3889]], "relaxed_in": "r²SCAN", "starting_structure": "a calculated one from the Alexandria database"}, "ground_state": {"method": "r²SCAN", "program": "dft", "energy_above_hull_meV_per_atom": 3, "magnetic_order": "ferromagnetic"}, "notes_on_the_results": {"notes": ["With 2% less and more volume (steps of 0.02 in ln V), and the shape and atoms relaxed, in the same magnetic order, the pressure changes by +2.88 and −2.47 GPa, which is a bulk modulus of 134 GPa. Each 1% of volume changes a by 0.33% and c by 0.34%.", "The integral of the spin density's size, which is 1.04 μB per atom, changes by −2.60% when squeezed and by +3.44% when stretched, so d ln m/d ln V is 1.51. The net moment changes by −0.078 and +0.121 μB per formula unit."]}, "run_times": {"this_property": ["r²SCAN relaxation in a fixed cell, 5 runs (5 atoms, 1,200 k-points, spin-polarised): from 12 s (2 steps) to 24 s (3 steps) on 16 vCPUs, summing to 85 s."]}}